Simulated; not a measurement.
{"formula": "Sr3Ir2Zn4", "space_group": "C2/m", "property": "optical response and colour of a metal", "method": {"name": "r²SCAN", "program": "dft", "known_error": "In our tests on 21 metals, its reflectance near 633 nm missed the measured one by 4 percentage points in the median, but by 19 to 28 in copper, TiN and AuAl₂, and in an earlier test by 38 in VN."}, "notes": ["The spectrum is that of independent particles, without local fields or spin–orbit coupling. The free electrons' damping isn't calculated, but taken as 0.1 eV. The transitions between bands are smeared by 0.1 eV, and their lifetimes, which would smooth peaks and dips, are left out.", "A reflectance is a flat surface's at normal incidence, and the colour is that of its mirror reflection in daylight. They and ε are means over polarisations. The film is free-standing and has that mean ε, and the sunlight is AM1.5G. The sphere is far smaller than the wavelength, and a value for a range is a mean over photon energy.", "The lowest plasmon is taken as the first energy at which ε₁ rises through zero with an ε₂ under 2, or under 5 if that zero is sharp. The strongest peak of energy loss can lie far higher. Over 8 eV ε₁ often grazes zero, so the plasmon can be many eV wide, and another zero could have counted. Its energy hasn't been tested against measurement."], "structure": {"cell": {"a": 11.217, "b": 4.369, "c": 9.225, "beta": 111.5}, "sites": [["Sr", "2a", 0, 0, 0], ["Sr", "4i", 0.3812, 0, 0.311], ["Ir", "4i", 0.3353, 0, 0.7006], ["Zn", "4i", 0.1534, 0, 0.4267], ["Zn", "4i", 0.2766, 0, 0.9321]], "relaxed_in": "r²SCAN", "starting_structure": "a calculated one from the Alexandria database"}, "values": {"unscreened_plasma_energy_of_free_electrons_eV": 3.19, "least_unscreened_plasma_energy_over_polarisations_eV": 2.56, "polarisation_of_plasmon_and_onset": "in the direction in which the crystal conducts best", "lowest_plasmon_eV": 11.59, "interband_onset_eV": null, "reflectance_percent": {"450 nm": 53, "550 nm": 53, "633 nm": 53, "650 nm": 54}, "permittivity_at_633_nm": {"ε1": -3.5, "ε2": 15}, "interband_ε2": {"0.5 eV": 68, "0.75 eV": 34, "1 eV": 26, "1.25 eV": 23, "1.5 eV": 20, "2 eV": 15, "3 eV": 8.8, "5 eV": 3.5}, "plasmonic_quality_−ε1/ε2_at_633_nm": 0.23, "colour_CIELAB": {"L*": 78, "a*": -1, "b*": 1, "C*": 1}, "sunlight_absorbed_by_an_opaque_piece_percent": 43, "daylight_through_a_10_nm_film_percent": 30, "width_of_hyperbolic_range_eV": 0.0, "absorption_of_a_small_sphere_in_water_um2_per_um3": {"400 to 700 nm": 20, "700 to 1350 nm": 6.7}, "mean_interband_ε2_from_800_to_2500_nm": 31}, "ground_state": {"method": "r²SCAN", "program": "dft", "energy_above_hull_meV_per_atom": 68, "magnetic_order": "none"}, "notes_on_the_results": {"notes": ["The free electrons' plasma energy is 3.19 eV (3.7 along b, 3.2 at 6° from c and 2.6 nearly perpendicular to the bc plane). The plasmon is given for light polarised in the direction in which the crystal conducts best. That polarisation's ε₁ first rises through zero at 5.89 eV, but with an ε₂ of 2.0 that is too damped to count as a plasmon. With such a loss a zero counts only if its width is under a fifth of its energy, and this one's width is 2.73 eV. The lowest zero that is sharp, or has little loss, is the plasmon at 11.59 eV.", "For light polarised in the direction in which the crystal conducts best, the ε₂ of the transitions between bands is already over 1 at 0.3 eV, the lowest energy that is looked at, so no onset is given. A clear window, in which it stays under 1 just above the plasmon, is looked for only where the plasmon lies under 5 eV.", "At 633 nm, by axis, ε is −9.8 + 19i at 3° from c, −5.0 + 16i along b and 4.4 + 11i nearly perpendicular to the bc plane. Depending on the polarisation, the reflectance runs from 39 to 65%, a contrast of 26 points.", "Between 0.5 and 5 eV, a small sphere of it in water absorbs with its most prominent peak at 4.75 eV, where its cross-section for each volume is 116 μm² per μm³ and ε is −2.5 + 2.8i for the polarisation that absorbs most. The sphere's plasmon needs ε₁ near −3.5 and a small ε₂.", "From 1.02 eV to 3.34 eV, ε₁ is negative for one polarisation and positive for another, and that is the widest of several such stretches. But to count as hyperbolic it has to be larger in size than ε₂ in both, and no such range is 0.05 eV wide. Within that stretch it comes nearest at 1.92 eV, where ε is −10 + 20i at 3° from c and 4.3 + 11i nearly perpendicular to the bc plane."]}, "run_times": {"this_property": ["r²SCAN single point with independent-particle optics (9 atoms, 288 k-points, 144-point k-mesh for the optics, 142 bands, k·p interpolation between the k-points): 2.0 min on 4 vCPUs (AMD EPYC)."]}}